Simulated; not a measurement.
{"series": "recombinative desorption, as the reaction changes (crystal: Si; face: (111)-2×2 with adatoms; cover of the other sites: none; site: an adatom and the nearest rest atom; site's atoms: Ge and Ge)", "what_changes": "the reaction", "about": "These values are gathered from the members' own records, and the series may have further members that aren't given here. A pair of members is compared in the methods that have both. The methods disagree on it if two put it in opposite orders, each by more than any stated margin, and it's otherwise too close to tell if one is within that margin. Signs are counted likewise. A percentage is null where the mean size is within the margin. Agreement between methods doesn't show that they're right.", "quantities": [{"quantity": "the largest rise on the whole way from the reactants to the products, any desorption included, in eV", "methods_and_checks": ["Plane-wave PAW DFT on slabs in VASP 6.6.1, with no zero-point terms. A learned potential proposed the structures, r²SCAN+rVV10 converged them, and any other method is a single point on those. This sort of step missed our check against measurements. Against 6 measured barriers to the desorption of H₂ from Si, Ge and diamond, and of HCl and HBr from Ge, with zero-point terms added and the lowest of our mechanisms for each, r²SCAN+rVV10 was off by 0.33 eV on average (15% of their mean size), and too high in 4. On the same structures the error was 0.34 eV (15%) in HSE06-D3(BJ), 0.43 eV (19%) in rev-vdW-DF2, 0.49 eV (21%) in RPBE. Of 8 differences over 0.3 eV between those cases, r²SCAN+rVV10 had the right sign in 8, and was off by 0.63 eV (39%) on average. Most of the references rest on desorption peaks with an assumed prefactor, and are uncertain by about 15%. The largest misses, on diamond, are each for one mechanism. These checks, and any counts of repeated searches, are from calculations in our DFT code, another code. On our DFT code's structures for 81 cases, VASP's barriers and energies differed from that code's by a mean 0.016 eV in r²SCAN+rVV10 (1.4% of their mean size), by 0.009 eV or less in HSE06-D3(BJ) and RPBE (under 1%), and by 0.031 eV in rev-vdW-DF2 (3%). In the 38 quickest of 64 cases that were repeated whole, r²SCAN+rVV10's values differed by a median 0.013 eV (1%). But three of those searches ended with another path or site, and had values up to fourfold, or 1.5 eV, apart. RPBE has no dispersion term, so can put a state that dispersion binds, as it does a large adsorbed molecule, far too high. The methods' agreement is therefore also counted without it."], "members": [{"member": "Br* + H* → HBr(g), at an adatom and the nearest rest atom (Ge–Br and Ge–H)", "note": "No saddle was found.", "r²SCAN+rVV10": 1.82, "HSE06-D3(BJ)": 1.94, "rev-vdW-DF2": 1.58, "RPBE": 1.37}, {"member": "CH₃* + H* → CH₄(g), at an adatom and the nearest rest atom (Ge–CH₃ and Ge–H)", "r²SCAN+rVV10": 2.42, "HSE06-D3(BJ)": 2.59, "rev-vdW-DF2": 2.15, "RPBE": 2.34}], "agreement": {"margin": 0.03, "all methods but RPBE": {"on_each_member's_sign": {"agree": 2, "disagree": 0}, "on_each_pair's_order": {"agree": 1, "disagree": 0}}, "all methods": {"on_each_member's_sign": {"agree": 2, "disagree": 0}, "on_each_pair's_order": {"agree": 1, "disagree": 0}}, "HSE06-D3(BJ) against r²SCAN+rVV10": {"on_each_member's_sign": {"agree": 2, "disagree": 0}, "on_each_pair's_order": {"agree": 1, "disagree": 0}, "mean_difference": 0.145, "mean_absolute_difference_as_percent_of_the_mean_size": 6.8, "mean_absolute_difference_in_changes_between_members_as_percent_of_their_mean_size": 8.3}, "rev-vdW-DF2 against r²SCAN+rVV10": {"on_each_member's_sign": {"agree": 2, "disagree": 0}, "on_each_pair's_order": {"agree": 1, "disagree": 0}, "mean_difference": -0.255, "mean_absolute_difference_as_percent_of_the_mean_size": 12.0, "mean_absolute_difference_in_changes_between_members_as_percent_of_their_mean_size": 5.0}, "RPBE against r²SCAN+rVV10": {"on_each_member's_sign": {"agree": 2, "disagree": 0}, "on_each_pair's_order": {"agree": 1, "disagree": 0}, "mean_difference": -0.265, "mean_absolute_difference_as_percent_of_the_mean_size": 12.5, "mean_absolute_difference_in_changes_between_members_as_percent_of_their_mean_size": 61.7}}}, {"quantity": "the reaction energy, in eV", "methods_and_checks": ["Plane-wave PAW DFT on slabs in VASP 6.6.1, with no zero-point terms. A learned potential proposed the structures, r²SCAN+rVV10 converged them, and any other method is a single point on those. This sort of step missed our check against measurements. Against 6 measured barriers to the desorption of H₂ from Si, Ge and diamond, and of HCl and HBr from Ge, with zero-point terms added and the lowest of our mechanisms for each, r²SCAN+rVV10 was off by 0.33 eV on average (15% of their mean size), and too high in 4. On the same structures the error was 0.34 eV (15%) in HSE06-D3(BJ), 0.43 eV (19%) in rev-vdW-DF2, 0.49 eV (21%) in RPBE. Of 8 differences over 0.3 eV between those cases, r²SCAN+rVV10 had the right sign in 8, and was off by 0.63 eV (39%) on average. Most of the references rest on desorption peaks with an assumed prefactor, and are uncertain by about 15%. The largest misses, on diamond, are each for one mechanism. These checks, and any counts of repeated searches, are from calculations in our DFT code, another code. On our DFT code's structures for 81 cases, VASP's barriers and energies differed from that code's by a mean 0.016 eV in r²SCAN+rVV10 (1.4% of their mean size), by 0.009 eV or less in HSE06-D3(BJ) and RPBE (under 1%), and by 0.031 eV in rev-vdW-DF2 (3%). In the 38 quickest of 64 cases that were repeated whole, r²SCAN+rVV10's values differed by a median 0.013 eV (1%). But three of those searches ended with another path or site, and had values up to fourfold, or 1.5 eV, apart. RPBE has no dispersion term, so can put a state that dispersion binds, as it does a large adsorbed molecule, far too high. The methods' agreement is therefore also counted without it."], "members": [{"member": "Br* + H* → HBr(g), at an adatom and the nearest rest atom (Ge–Br and Ge–H)", "r²SCAN+rVV10": 1.82, "HSE06-D3(BJ)": 1.94, "rev-vdW-DF2": 1.58, "RPBE": 1.37}, {"member": "CH₃* + H* → CH₄(g), at an adatom and the nearest rest atom (Ge–CH₃ and Ge–H)", "r²SCAN+rVV10": 0.53, "HSE06-D3(BJ)": 0.66, "rev-vdW-DF2": 0.28, "RPBE": 0.06}], "agreement": {"margin": 0.03, "all methods but RPBE": {"on_each_member's_sign": {"agree": 2, "disagree": 0}, "on_each_pair's_order": {"agree": 1, "disagree": 0}}, "all methods": {"on_each_member's_sign": {"agree": 2, "disagree": 0}, "on_each_pair's_order": {"agree": 1, "disagree": 0}}, "HSE06-D3(BJ) against r²SCAN+rVV10": {"on_each_member's_sign": {"agree": 2, "disagree": 0}, "on_each_pair's_order": {"agree": 1, "disagree": 0}, "mean_difference": 0.125, "mean_absolute_difference_as_percent_of_the_mean_size": 10.6, "mean_absolute_difference_in_changes_between_members_as_percent_of_their_mean_size": 0.8}, "rev-vdW-DF2 against r²SCAN+rVV10": {"on_each_member's_sign": {"agree": 2, "disagree": 0}, "on_each_pair's_order": {"agree": 1, "disagree": 0}, "mean_difference": -0.245, "mean_absolute_difference_as_percent_of_the_mean_size": 20.9, "mean_absolute_difference_in_changes_between_members_as_percent_of_their_mean_size": 0.8}, "RPBE against r²SCAN+rVV10": {"on_each_member's_sign": {"agree": 2, "disagree": 0}, "on_each_pair's_order": {"agree": 1, "disagree": 0}, "mean_difference": -0.46, "mean_absolute_difference_as_percent_of_the_mean_size": 39.1, "mean_absolute_difference_in_changes_between_members_as_percent_of_their_mean_size": 1.6}}}]}